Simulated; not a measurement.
{"fragment": "CNC(CH3)NC", "formula": "C4H3N2", "face": "Ni(111)", "about": "Part of a network of reactions for the thermal atomic layer deposition of Ni on itself. The slab was cut from the crystal at rev-vdW-DF2's lattice (a = 3.497 Å), and is 6.1 Å thick, with its lowest 50% of atoms held. It's a magnet in rev-vdW-DF2, with up to 0.7 μB on an atom, and the learned potentials that proposed its structures take no spin. In rev-vdW-DF2's tests of this slab with Cl, CO and an adatom, a finer k-mesh than the energies' moved an energy of adsorption by up to 0.01 eV (0.8%), a wider cell (where the site was the same) by 0.007 eV (0.4%), and more held layers by 0.01 eV (0.6%), where the percentages are of those energies' mean size. r²SCAN+rVV10 makes the clean slab a stronger magnet than rev-vdW-DF2 does (0.81 μB an atom against 0.65), and can stand apart on it: counted from CH₄ and H₂, it puts a C atom 0.48 eV higher, against at most 0.13 on the pure metals without spin.", "method": "Plane-wave PAW DFT. rev-vdW-DF2 made the structures and vibrations, from starts that learned potentials proposed, and r²SCAN+rVV10, optB88-vdW and RPBE are single points on those structures. optB88-vdW is close kin to rev-vdW-DF2, so their agreement shows little, and RPBE has no dispersion, so it binds large fragments too weakly. A star marks what is adsorbed. Each fragment is alone in its cell on a clean face, where a film that grows is crowded and rough. Energies are electronic, with no zero-point energy unless they say so. The slab is Ni64, with its lowest 32 atoms held, in a cell of 0.85 nm² by 25 Å, with a dipole correction. Its k-mesh is 2×2 shifted for structures and 3×3 shifted for energies, which are extrapolated from a Gaussian smearing of 0.2 eV. Each energy had a search for lower electronic states. rev-vdW-DF2's also tested for a magnet, and the other methods have spin only where it found one. Free molecules and solids were relaxed in rev-vdW-DF2 too, in cells and meshes of their own, and each method has one cutoff for them and the slab. Atoms count as bonded within 1.22 times the sum of their covalent radii plus 0.1 Å, and hollows of different stacking aren't told apart. Wavenumbers are with the slab held still, so by the reduced mass the stretch of a bond to one of its atoms is too low, by up to about half where that atom is much the lighter.", "search": "The learned potential PET-MAD relaxed 112 starts, which were made by docking it at random sites. It then tried 96 changes to the lowest. Another learned potential relaxed 144 more starts. DFT relaxed 3 of the proposed structures.", "known_errors": ["Against 9 binding energies of H, O and small molecules on Ru, Rh and Ir, derived from measurements, the mean absolute error was 0.33 eV (29% of the mean size) in rev-vdW-DF2, 0.49 (43%) in r²SCAN+rVV10, 0.33 (29%) in optB88-vdW and 0.29 (25%) in RPBE. In rev-vdW-DF2, all of them were too strong. RPBE's error is mostly that of NH₃ and two alkanes, which it binds too weakly or not at all. In rev-vdW-DF2, 7 differences between them of over 0.2 eV (0.61 on average) were 25% off, and 100% had the right sign. So rev-vdW-DF2 missed our pass mark (0.2 eV and 25%, with differences under 50% off and 85% right in sign). Trends between faces are barely tested. No measured case had a halogen, a precursor or a large ligand, or was on Mo or a compound.", "A random 75 early fragments were searched again, about three times as hard and from another seed. In rev-vdW-DF2 that found a state over 0.1 eV lower (3% of a mean formation energy) in 6 of them, by at most 0.8 eV. The larger ones among them had had about 50 to 65 starts on PET-MAD, where later ones have 112."], "formation_energy_eV": {"reaction": "4 CH4(g) + 2 NH3(g) → CNC(CH3)NC* + 9.5 H2(g)", "rev-vdW-DF2": 4.92, "r²SCAN+rVV10": 5.89, "optB88-vdW": 4.88, "RPBE": 6.6, "range": "1.72 eV, 31% of their mean size (1.01 eV without RPBE)", "signs": "agree"}, "in_rev-vdW-DF2": {"bonded": "C to 3 Ni (×2)", "bonds_to_the_slab_Å": {"C1–Ni(s)": [1.89, 1.89, 1.91], "C9–Ni(s)": [1.89, 1.9, 1.91]}, "own_bonds_Å": {"C1–N2": 1.29, "N2–C3": 1.34, "C3–C4": 1.49, "C4–H5": 1.1, "C4–H6": 1.1, "C4–H7": 1.09, "C3–N8": 1.34, "N8–C9": 1.28}, "bader_charge_e": -0.71, "bader_charges_e": {"C1": 0.27, "N2": -1.21, "C3": 1.03, "C4": 0.04, "H5": 0.04, "H6": 0.04, "H7": 0.04, "N8": -1.22, "C9": 0.27}, "work_function_eV": {"clean": 5.33, "with_it": 4.71}, "d_band_centre_of_the_bonded_atoms_when_clean_eV": -1.46, "moment_of_the_cell_μB": {"clean": 41.45, "with_it": 38.83}, "largest_move_of_a_slab_atom_Å": 0.11, "wavenumbers_cm-1": "50 63 141 194 200 263 299 412 422 426 429 556 596 653 846 981 1008 1257 1308 1345 1368 1425 1433 1548 2949 3017 3065", "poses_and_their_eV_above_it_on_the_structures_mesh": [["C to 3 Ni (×2)", 0.0], ["C to 3 Ni (×2)", 0.03], ["C to 3 Ni (×2)", 0.07]], "structure_Å": "C1 0.00 0.00 1.32; N2 0.01 -0.20 2.59; C3 0.00 -1.38 3.23; C4 -0.02 -1.38 4.72; H5 -1.05 -1.53 5.08; H6 0.58 -2.22 5.11; H7 0.35 -0.43 5.12; N8 -0.01 -2.56 2.59; C9 -0.01 -2.75 1.32; Ni(s) 0.00 -1.37 -0.01; Ni(s) -1.24 0.76 0.11; Ni(s) 1.23 0.76 0.11; Ni(s) 1.23 -3.52 0.11; Ni(s) -1.24 -3.52 0.10"}, "run_times": ["a search for a fragment's poses with the learned potential PET-MAD (73 atoms): 825 s on 16 vCPUs (Intel Xeon).", "relaxations with a learned potential, and not DFT (73 atoms): 17 s on one shared H100.", "rev-vdW-DF2 relaxation of a slab, 4 runs (64 to 73 atoms): 78 to 750 s each on 16 vCPUs (AMD EPYC, Intel Xeon).", "rev-vdW-DF2 single point on a slab, with a search for lower electronic states, 3 runs (64 to 73 atoms): 123 to 237 s each on 16 vCPUs (AMD EPYC).", "r²SCAN+rVV10 single point on a slab, with a search for lower electronic states, 2 runs (64 to 73 atoms): 859 s each on 16 vCPUs (AMD EPYC).", "optB88-vdW single point on a slab, with a search for lower electronic states, 2 runs (64 to 73 atoms): 332 to 463 s each on 16 vCPUs (Intel Xeon).", "RPBE single point on a slab, with a search for lower electronic states, 2 runs (64 to 73 atoms): 187 to 519 s each on 16 vCPUs (Intel Xeon).", "rev-vdW-DF2 force constants of an adsorbate by finite differences in the DFT code, 2 runs (73 atoms): 526 to 1,417 s each on 16 vCPUs (AMD EPYC, Intel Xeon)."]}